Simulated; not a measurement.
{"formula": "Gd4O4(BO3)Cl", "space_group": "P2_1/c", "property": "electric field gradients and quadrupole couplings", "method": {"name": "r²SCAN", "program": "dft", "known_error": "In our tests on 74 crystals, none a known magnet or with a U, 83 quadrupole couplings lay typically 10% from the measured ones, but small ones can be far off, and in four salts with nearly degenerate d orbitals Fe's Mössbauer splittings were mostly 1.6 to 3 times too large."}, "notes": ["The gradients are for atoms at rest. Vzz is the tensor's principal value of largest size. A coupling is the size of eQVzz/h, for the isotope's tabulated quadrupole moment Q (Stone, IAEA, INDC(NDS)-0833, 2021). A site's number counts its element's sites in the structure's order.", "Spin–orbit coupling is left out, which can move the gradients at and beside Gd. In our tests it moved some heavy elements' by next to nothing, and Bi's in Bi₂Se₃ by over half.", "The gradient at Gd1, Gd2, Gd3 and Gd4 is less sure than the known error says: in our tests on three metals, Gd's was 0.4 to 1.6 times the measured one.", "The gradients are those of the magnetic state, whose order, uneven filling of the orbitals or slight distortion can give a site a gradient or an asymmetry that the structure's symmetry forbids. Where it makes a site's atoms differ, the largest is given. An NQR line leaves out the hyperfine field of that order, which would split it.", "The remaining notes are on the crystal's structure and ground state.", "The gap in r²SCAN is typically 20 to 30% too narrow, by our tests.", "r²SCAN can choose the wrong magnetic order, or give one to a crystal that really has none."], "caution": "Some of these results are doubtful; see the notes after them.", "structure": {"cell": {"a": 8.747, "b": 8.135, "c": 12.479, "beta": 121.14}, "sites": [["Gd", "4e", 0.0745, 0.1376, 0.4212], ["Gd", "4e", 0.0807, 0.6176, 0.4122], ["Gd", "4e", 0.3002, 0.1262, 0.7811], ["Gd", "4e", 0.3187, 0.6143, 0.7807], ["B", "4e", 0.3679, 0.1302, 0.0867], ["O", "4e", 0.0403, 0.1224, 0.5969], ["O", "4e", 0.0694, 0.6225, 0.5922], ["O", "4e", 0.1769, 0.1169, 0.2811], ["O", "4e", 0.1924, 0.6369, 0.2757], ["O", "4e", 0.2785, 0.1144, 0.9585], ["O", "4e", 0.3847, 0.2155, 0.6359], ["O", "4e", 0.4283, 0.5059, 0.6615], ["Cl", "4e", 0.3836, 0.6441, 0.0348]], "relaxed_in": "r²SCAN", "starting_structure": "a calculated one from the Materials Project"}, "values": {"sites": {"Gd1": {"Vzz_1e21_V_per_m2": 16.4, "asymmetry": 0.38, "isotope": "155Gd", "quadrupole_coupling_size_MHz": 502, "highest_NQR_line_MHz": 257}, "Gd2": {"Vzz_1e21_V_per_m2": 16.8, "asymmetry": 0.57, "isotope": "155Gd", "quadrupole_coupling_size_MHz": 516, "highest_NQR_line_MHz": 272}, "Gd3": {"Vzz_1e21_V_per_m2": 11.8, "asymmetry": 0.87, "isotope": "155Gd", "quadrupole_coupling_size_MHz": 361, "highest_NQR_line_MHz": 202}, "Gd4": {"Vzz_1e21_V_per_m2": 16.8, "asymmetry": 0.7, "isotope": "155Gd", "quadrupole_coupling_size_MHz": 517, "highest_NQR_line_MHz": 279}, "B": {"Vzz_1e21_V_per_m2": 2.75, "asymmetry": 0.05, "isotope": "11B", "quadrupole_coupling_size_MHz": 2.7, "highest_NQR_line_MHz": 1.35}, "O1": {"Vzz_1e21_V_per_m2": 1.07, "asymmetry": 0.56, "isotope": "17O", "quadrupole_coupling_size_MHz": 0.662, "highest_NQR_line_MHz": 0.189}, "O2": {"Vzz_1e21_V_per_m2": 0.62, "asymmetry": 0.69, "isotope": "17O", "quadrupole_coupling_size_MHz": 0.385, "highest_NQR_line_MHz": 0.107}, "O3": {"Vzz_1e21_V_per_m2": 1.18, "asymmetry": 0.65, "isotope": "17O", "quadrupole_coupling_size_MHz": 0.731, "highest_NQR_line_MHz": 0.205}, "O4": {"Vzz_1e21_V_per_m2": -0.94, "asymmetry": 0.9, "isotope": "17O", "quadrupole_coupling_size_MHz": 0.584, "highest_NQR_line_MHz": 0.157}, "O5": {"Vzz_1e21_V_per_m2": -5.72, "asymmetry": 0.87, "isotope": "17O", "quadrupole_coupling_size_MHz": 3.54, "highest_NQR_line_MHz": 0.957}, "O6": {"Vzz_1e21_V_per_m2": -5.72, "asymmetry": 0.56, "isotope": "17O", "quadrupole_coupling_size_MHz": 3.54, "highest_NQR_line_MHz": 1.01}, "O7": {"Vzz_1e21_V_per_m2": -6.49, "asymmetry": 0.6, "isotope": "17O", "quadrupole_coupling_size_MHz": 4.02, "highest_NQR_line_MHz": 1.14}, "Cl": {"Vzz_1e21_V_per_m2": 2.97, "asymmetry": 0.14, "Vzz_axis": "at 38° to its shortest bond (to Gd)", "isotope": "35Cl", "quadrupole_coupling_size_MHz": 5.87, "highest_NQR_line_MHz": 2.95}}}, "ground_state": {"method": "r²SCAN", "program": "dft", "energy_above_hull_meV_per_atom": 0, "magnetic_order": "antiferromagnetic"}, "notes_on_the_results": {"notes": ["Among the atoms of Cl, Vzz lies along 2 different directions.", "By Löwdin's projections, Cl's p orbital along the axis of Vzz holds 1.80 electrons, and the two across it 1.85 each on average. These counts move charge from anions to cations, so they compare only between sites with like neighbours, and to about 0.03 electron. In our tests an imbalance of under 0.2 electron followed the gradient poorly.", "Where the asymmetry is near 1, Vzz's sign and axis say little."]}, "run_times": {"this_property": ["r²SCAN single point with electric field gradients (52 atoms, 60 k-points, spin-polarised): 5.3 min on 16 vCPUs (AMD EPYC).", "r²SCAN single point (52 atoms, 60 k-points, spin-polarised): 7.2 min on 16 vCPUs (AMD EPYC).", "Together these used 3.4 vCPU-hours."]}}